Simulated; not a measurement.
{"formula": "Sc2Ir3Ga", "space_group": "P6_3/mmc", "property": "relaxed structure and formation energy", "method": {"name": "r²SCAN", "program": "dft", "known_error": "On alloys and other crystals with few anions or none in our tests, it missed measured formation enthalpies by 0.05 eV per atom and volumes by 1.5% on average. Its competing phases and elements may have used any of our builds. Put on one zero, their energies agreed within 0.13 meV per atom in nine of ten, but about one magnetic run in fifty ended in another state."}, "notes": ["A learned potential took the relaxation's first steps, and DFT finished it. No distortion of lower symmetry was looked for, except any that an order of spins or orbitals brings, so the crystal may be unstable against one.", "The values with spin–orbit coupling rest on a further run, with no atom moved. All the others leave it out.", "The hull is built from a list of measured and predicted phases of these elements, in the same method. Most of those were relaxed by a learned potential and then loosely by DFT, which in a few left the potential's cell as it was.", "In our tests the cohesive energies of 22 transition metals missed by 0.4 eV per atom on average, and a compound carries its elements' errors in proportion.", "The states at the Fermi level are averaged over about 0.1 eV.", "The formation energy is relative to hcp Sc (ferromagnetic in r²SCAN, unlike the real metal; the moments lower that metal by about 40 meV per Sc atom), fcc Ir and α-Ga."], "values": {"formation_energy_eV_per_atom": -0.907, "energy_above_hull_meV_per_atom": 48, "cohesive_energy_eV_per_atom": 6.28, "band_gap_eV": 0.0, "states_at_fermi_level_per_eV_per_atom": 0.43, "unenhanced_sommerfeld_coefficient_mJ_per_K2_per_mol_of_atoms": 1.02, "density_g_per_cm3": 12.45, "volume_Å3_per_atom": 16.37, "magnetic_order": "none", "formation_energy_with_spin_orbit_eV_per_atom": -0.904, "band_gap_with_spin_orbit_eV": 0.0, "states_at_fermi_level_with_spin_orbit_per_eV_per_atom": 0.49, "dimensions_of_bonding": 3, "is_polar": false, "nearest_neighbours_Å": {"Ir–Ga": 2.52, "Sc–Ir": 2.85}, "neighbours": {"Sc": "9 Ir (3 at 2.85 and 6 at 3.08 Å), 4 Sc (1 at 2.94 and 3 at 3.26 Å) and 3 Ga at 3.16 Å", "Ir": "2 Ga at 2.52 Å, 4 Ir (2 at 2.63 and 2 at 2.78 Å) and 6 Sc (2 at 2.85 and 4 at 3.08 Å) [icosahedron]", "Ga": "6 Ir at 2.52 Å and 6 Sc at 3.16 Å [icosahedron]"}, "shortest_distances_of_other_pairs_Å": {"Ga–Ga": 3.88}, "lowest_mixture_of_other_formulas": [{"formula": "ScIr2Ga", "space_group": "Fm-3m", "share_of_atoms": 0.667, "formation_energy_eV_per_atom": -0.872, "structure_is_from": "the Materials Project"}, {"formula": "ScIr", "space_group": "Pm-3m", "share_of_atoms": 0.333, "formation_energy_eV_per_atom": -1.122, "structure_is_from": "the Materials Project"}], "energy_above_that_mixture_meV_per_atom": 48}, "structure": {"cell": {"a": 5.406, "c": 7.76}, "sites": [["Sc", "4f", "1/3", "2/3", 0.0604], ["Ir", "6h", 0.8286, 0.6572, 0.25], ["Ga", "2a", 0, 0, 0]], "relaxed_in": "r²SCAN", "before_relaxation": {"source": "a calculated one from the Open Quantum Materials Database", "space_group": "P6_3/mmc", "cell": {"a": 5.427, "c": 7.845}, "sites": [["Sc", "4f", "1/3", "2/3", 0.0609], ["Ir", "6h", 0.8283, 0.6566, 0.25], ["Ga", "2a", 0, 0, 0]]}}, "notes_on_the_results": {"notes": ["Another structure of this formula, one built by analogy with a form of Sc₂Rh₃Ga, in space group P-3m1, lies 36 meV per atom below the crystal. That structure has a formation energy of −0.944 eV per atom and 15.5 Å³ per atom, and is listed with 12 atoms in its primitive cell. On its own mesh of k-points, that structure's gap is zero in r²SCAN.", "No lower state came from starting with parallel spins."]}, "run_times": {"relaxation_and_ground_state": ["The learned potential PET-MAD, first guess at the structure, which DFT may not use (12 atoms): 12 s on 4 vCPUs (AMD EPYC).", "r²SCAN single point, 5 runs (12 atoms): from 10 s (245 k-points, light settings) to 24 s (245 k-points, spin-polarised, light settings) on 4 vCPUs (Intel Xeon), summing to 89 s.", "r²SCAN relaxation (12 atoms, 245 k-points, 5 steps): 10 s on 16 vCPUs (Intel Xeon).", "r²SCAN single point with band energies (12 atoms, 320 k-points, bands at 109 k-points): 10 s on 16 vCPUs (Intel Xeon).", "r²SCAN single point with density of states (12 atoms, 108 k-points, 864-point k-mesh for the density of states): 23 s on 4 vCPUs (Intel Xeon).", "r²SCAN+SOC single point with density of states (12 atoms, 108 k-points, 864-point k-mesh for the density of states): 30 s on 16 vCPUs (Intel Xeon).", "Together these used 22 vCPU-minutes."]}}